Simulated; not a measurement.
{"formula": "SbAs", "space_group": "R3m", "property": "relaxed structure and ground state", "method": {"name": "PBEsol", "program": "VASP 6.6.1", "in_general": "The crystal is relaxed with density functional theory in VASP, a plane-wave PAW code, using PBEsol, a GGA functional, with spin. DFT starts from a learned potential's guess (PET-MAD or PET-OMat) where that lies near the starting structure, and from the starting structure too where the guess goes far. A few collinear magnetic orders are tried wherever a moment survives, and the relaxation keeps the starting symmetry unless such an order lowers it. All this is at 0 K, for perfectly ordered crystals, without zero-point energy, spin–orbit coupling, a Hubbard U or long-range dispersion forces. VASP gives the energies, forces and stresses, and our own optimiser moves the atoms and the cell, with the stress corrected for the finite cutoff.", "caveats": ["SbAs is usually described with Sb and As sharing the one site of arsenic's structure. This is an ordered model of it, in R3m."]}, "values": {"volume_Å3_per_atom": 25.04, "density_g_per_cm3": 6.52, "formation_energy_eV_per_atom": -0.01, "band_gap_eV": 0.0, "magnetic_order": "none"}, "structure": {"cell": {"a": 4.056, "c": 10.547}, "sites": [["Sb", "3a", 0, 0, 0.232], ["As", "3a", 0, 0, 0.7646]], "relaxed_in": "PBEsol", "starting_structure": "a guess, made by ordering Sb and As on the sites of arsenic's structure, in the cell of an entry of the Crystallography Open Database", "before_relaxation": {"space_group": "R3m", "cell": {"a": 4.025, "c": 10.837}, "sites": [["Sb", "3a", 0, 0, 0.232], ["As", "3a", 0, 0, 0.768]]}}, "notes_on_the_results": {"notes": ["Relaxed SbAs: space group R3m, 2 atoms in the primitive cell, 25.04 Å³ per atom, 6.52 g/cm³", "Neighbours: Sb has 6 As (3 at 2.74 and 3 at 3.15 Å). As has 6 Sb (3 at 2.74 and 3 at 3.15 Å).", "The strongest bonds, judged by their lengths, form layers, but the longer bonds between those, of which the shortest is Sb–As at 3.15 Å, add up to enough for the network to count as three-dimensional.", "Formation energy: −0.010 eV per atom, from rhombohedral Sb (space group R-3m) and grey As (space group R-3m).", "Magnetism: no moments survive from a start with parallel spins.", "Band gap (PBEsol): none, as the valence and conduction bands overlap, by at least 0.47 eV. The density of states at the Fermi level, averaged over about 0.1 eV, is 0.11 per eV per atom."]}, "run_times": {"this_calculation": ["The learned potential PET-MAD, first guess at the structure, which DFT may not use (2 atoms): 29 s on 4 vCPUs (AMD EPYC).", "VASP, PBEsol single point (2 atoms, 108 k-points, spin-polarised, light settings): 9 s on 16 vCPUs (AMD EPYC).", "The learned potential PET-OMat, finite-difference Hessian to precondition DFT's relaxation, 3 runs (2 atoms): 7 to 8 s each on 4 vCPUs (Intel Xeon), summing to 22 s.", "VASP, PBEsol relaxation, 3 runs (2 atoms): from 33 s (1,024 k-points, 4 steps) to 45 s (13×13×13 k-mesh, 3 steps) on 16 vCPUs, summing to 1.9 min.", "VASP, PBEsol single point with band energies (2 atoms, 1,024 k-points, bands at 1,113 k-points): 1.7 min on 16 vCPUs (AMD EPYC).", "Together these used 64 vCPU-minutes."]}}